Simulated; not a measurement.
{"formula": "PbHgO", "space_group": "P4/nmm", "property": "optical response and colour of a metal", "method": {"name": "r²SCAN+rVV10", "program": "dft", "known_error": "In our tests on 21 metals, its reflectance near 633 nm missed the measured one by 4 percentage points in the median, but by 19 to 28 in copper, TiN and AuAl₂, and in an earlier test by 38 in VN."}, "notes": ["The spectrum is that of independent particles, without local fields or spin–orbit coupling. The free electrons' damping isn't calculated, but taken as 0.1 eV. The transitions between bands are smeared by 0.1 eV, and their lifetimes, which would smooth peaks and dips, are left out.", "A reflectance is a flat surface's at normal incidence, and the colour is that of its mirror reflection in daylight. They and ε are means over polarisations. The film is free-standing and has that mean ε, and the sunlight is AM1.5G. The sphere is far smaller than the wavelength, and a value for a range is a mean over photon energy."], "caution": "Some of these results are doubtful; see the notes after them.", "values": {"unscreened_plasma_energy_of_free_electrons_eV": null, "polarisation_of_plasmon_and_onset": "none, as they are those of the mean ε", "lowest_plasmon_eV": null, "interband_onset_eV": 1.91, "reflectance_percent": {"450 nm": 47, "550 nm": 37, "633 nm": 35, "650 nm": 35}, "permittivity_at_633_nm": {"ε1": 16, "ε2": 1.6}, "interband_ε2": {"0.5 eV": 0.0, "0.75 eV": 0.0, "1 eV": 0.0, "1.25 eV": 0.0, "1.5 eV": 0.08, "2 eV": 2.2, "3 eV": 20, "5 eV": 4.6}, "colour_CIELAB": {"L*": 68, "a*": 1, "b*": -10, "C*": 10}, "sunlight_absorbed_by_an_opaque_piece_percent": 66, "daylight_through_a_10_nm_film_percent": 46, "width_of_hyperbolic_range_eV": 0.0, "absorption_of_a_small_sphere_in_water_um2_per_um3": {"400 to 700 nm": 4.3, "700 to 1350 nm": 0.05}, "mean_interband_ε2_from_800_to_2500_nm": 0.01}, "structure": {"origin_choice": 2, "cell": {"a": 3.976, "c": 8.625}, "sites": [["Pb", "2c", 0.25, 0.25, 0.1377], ["Hg", "2c", 0.25, 0.25, 0.5946], ["O", "2a", 0.75, 0.25, 0]], "relaxed_in": "r²SCAN+rVV10", "starting_structure": "a calculated one from the Alexandria database"}, "ground_state": {"method": "r²SCAN+rVV10", "program": "dft", "energy_above_hull_meV_per_atom": 30, "magnetic_order": "none"}, "notes_on_the_results": {"notes": ["In this method it is a semimetal, whose few free carriers depend on how the Fermi level is smeared. Their plasma energy comes out about 0.7 eV (0.8 across c and 0.5 along c), which is too rough to count as a value, and the plasmon gets none either.", "Up to 8 eV, the mean ε₂ of the transitions between bands has a local peak of 20 at 3.0 eV. It first reaches 1 at 1.91 eV.", "At 633 nm, depending on the polarisation, it reflects 37% across c and 31% along c, a contrast of 6 points.", "The absorption of a small sphere of it in water has no strong, clear peak between 0.5 and 5 eV, but rises to 97 μm² per μm³ by 5 eV. The sphere's plasmon needs ε₁ near −3.5 and a small ε₂.", "From 5.54 eV to 6.06 eV, ε₁ is negative for one polarisation and positive for another, and that is the widest of several such stretches. But to count as hyperbolic it has to be larger in size than ε₂ in both, and no such range is 0.05 eV wide. Within that stretch it comes nearest at 5.80 eV, where ε is 0.48 + 4.1i across c and −1.2 + 3.8i along c.", "The remaining notes are on the crystal's structure and ground state.", "The crystal's strongest bonds, judged by their lengths, formed layers before its relaxation, and now form a three-dimensional network.", "The ground state's bands, in r²SCAN+rVV10, touch or overlap only slightly, and that functional can close a real gap."]}, "run_times": {"this_property": ["r²SCAN+rVV10 single point with independent-particle optics (6 atoms, 432 k-points, 81 bands, k·p interpolation between the k-points): 60 s on 4 vCPUs (Intel Xeon)."]}}